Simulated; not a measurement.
{"formula": "LaY3Al2", "space_group": "Pmc2_1", "property": "electric field gradients and quadrupole couplings", "method": {"name": "r²SCAN", "program": "dft", "known_error": "In our tests on 74 crystals, 83 quadrupole couplings of various elements lay typically 10% from the measured ones, and within 25% four times in five, though small ones can be far off."}, "notes": ["The gradients are for atoms at rest. Vzz is the tensor's principal value of largest size. A coupling is the size of eQVzz/h, for the isotope's tabulated quadrupole moment Q (Stone, IAEA, INDC(NDS)-0833, 2021). A site's number counts its element's sites in the structure's order."], "caution": "Some of these results are doubtful; see the notes after them.", "values": {"sites": {"La": {"Vzz_1e21_V_per_m2": 17.5, "asymmetry": 0.19, "isotope": "139La", "quadrupole_coupling_size_MHz": 87.4, "highest_NQR_line_MHz": 18.7}, "Y1": {"Vzz_1e21_V_per_m2": 2.73, "asymmetry": 0.85}, "Y2": {"Vzz_1e21_V_per_m2": -2.3, "asymmetry": 0.4}, "Y3": {"Vzz_1e21_V_per_m2": 2.36, "asymmetry": 0.88}, "Al1": {"Vzz_1e21_V_per_m2": 0.87, "asymmetry": 0.92, "Vzz_axis": "at 72° to its shortest bond (to Y)", "isotope": "27Al", "quadrupole_coupling_size_MHz": 3.08, "highest_NQR_line_MHz": 0.826}, "Al2": {"Vzz_1e21_V_per_m2": -1.17, "asymmetry": 0.39, "Vzz_axis": "along a", "isotope": "27Al", "quadrupole_coupling_size_MHz": 4.16, "highest_NQR_line_MHz": 1.21}}}, "structure": {"cell": {"a": 5.169, "b": 9.753, "c": 6.607}, "sites": [["La", "2a", 0, 0.0437, 0], ["Y", "2a", 0, 0.3261, 0.3565], ["Y", "2b", 0.5, 0.1861, 0.7223], ["Y", "2b", 0.5, 0.4524, 0.0722], ["Al", "2a", 0, 0.3609, 0.8303], ["Al", "2b", 0.5, 0.1482, 0.2527]], "relaxed_in": "r²SCAN", "starting_structure": "a calculated one from the Alexandria database"}, "ground_state": {"method": "r²SCAN", "program": "dft", "energy_above_hull_meV_per_atom": 26, "magnetic_order": "none"}, "notes_on_the_results": {"notes": ["By Löwdin's projections, Al1's p orbital along the axis of Vzz holds 0.82 electrons, and the two across it 0.88 each on average; Al2's p orbital along the axis of Vzz holds 0.85 electrons, and the two across it 0.82 each on average. These counts move charge from anions to cations, so they compare only between sites with like neighbours, and to about 0.03 electron. In our tests an imbalance of under 0.2 electron followed the gradient poorly.", "At La, Y1, Y2 and Y3, a coarser mesh of k-points may change the gradient by up to a quarter, or by 0.04 × 10²¹ V/m² where it is small.", "Where the asymmetry is near 1, Vzz's sign and axis say little."]}, "run_times": {"this_property": ["r²SCAN single point with electric field gradients, 2 runs (12 atoms): 11 s (280 k-points) and 27 s (560 k-points) on 16 vCPUs (AMD EPYC).", "r²SCAN single point (12 atoms, 280 k-points): 19 s on 16 vCPUs (AMD EPYC).", "Together these used 15 vCPU-minutes."]}}